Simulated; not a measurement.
{"formula": "C12H16CoN2O6", "space_group": "C2/c", "property": "magnetic ground state among collinear orders", "method": {"name": "r²SCAN+rVV10", "program": "dft", "known_error": "On insulators without a U in our tests, it told rightly whether a magnet has a net moment or is an antiferromagnet in 124 of 135, missed measured ordered moments by 0.4 μB on average, and gave an order to 9 of 22 that really have none. Its competing phases and elements may have used any of our builds. Put on one zero, their energies agreed within 0.13 meV per atom in nine of ten, but about one magnetic run in fifty ended in another state."}, "notes": ["The moments are spins alone, and a site's is that within a sphere whose radius is about 0.4 of its atom's shortest bond.", "A label such as O3 counts that element's sites, in the structure's order.", "Without a U, the gap in r²SCAN+rVV10 of a compound with moments on an open d shell can be several times too narrow."], "caution": "Some of these results are doubtful; see the notes after them.", "values": {"magnetic_order": "antiferromagnetic", "kind_of_order_is_decided_in_this_method": false, "net_moment_μB_per_formula_unit": 0.0, "site_moments_μB": {"N": [0.03, -0.03], "Co": [2.6, -2.6], "O3": [0.03, -0.03]}, "list_of_orders": [{"order": "spins opposed in none of the Co–Co pairs at 6.18 Å, all at 7.76 Å and all at 8.56 Å", "energy_meV_per_magnetic_atom": -0.2}, {"order": "spins opposed in none of the Co–Co pairs at 6.18 Å, half at 7.76 Å and all at 8.56 Å", "energy_meV_per_magnetic_atom": -0.2}, {"order": "the ground state's order (spins opposed in none of the Co–Co pairs at 6.18 Å, all at 7.76 Å and none at 8.56 Å)", "energy_meV_per_magnetic_atom": -0.2}, {"order": "spins opposed in all of the Co–Co pairs at 6.18 Å, half at 7.76 Å and half at 8.56 Å", "energy_meV_per_magnetic_atom": -0.1}, {"order": "parallel spins", "energy_meV_per_magnetic_atom": 0}]}, "structure": {"cell": {"a": 15.964, "b": 6.175, "c": 14.231, "beta": 107.87}, "sites": [["N", "8f", 0.1158, 0.1726, 0.9418], ["H", "8f", 0.0192, 0.2432, 0.1541], ["H", "8f", 0.0803, 0.4248, 0.6242], ["H", "8f", 0.081, 0.4901, 0.9519], ["H", "8f", 0.1308, 0.0498, 0.682], ["H", "8f", 0.1393, 0.1524, 0.431], ["H", "8f", 0.1734, 0.404, 0.7892], ["H", "8f", 0.2078, 0.3522, 0.1667], ["H", "8f", 0.2509, 0.4394, 0.6404], ["Co", "4c", 0.25, 0.25, 0], ["C", "8f", 0.0004, 0.079, 0.3692], ["C", "8f", 0.0337, 0.2935, 0.6161], ["C", "8f", 0.0555, 0.3304, 0.9269], ["C", "8f", 0.0618, 0.0849, 0.6467], ["C", "8f", 0.0883, 0.0295, 0.4146], ["C", "8f", 0.2024, 0.4475, 0.3299], ["O", "8f", 0.1995, 0.2771, 0.2803], ["O", "8f", 0.2201, 0.4267, 0.111], ["O", "8f", 0.2359, 0.4609, 0.4217]], "relaxed_in": "r²SCAN+rVV10", "starting_structure": "a measured one from the Crystallography Open Database"}, "ground_state": {"method": "r²SCAN+rVV10", "program": "dft", "energy_above_hull_meV_per_atom": 160}, "notes_on_the_results": {"notes": ["By their coarse meshes of k-points, the list's energies can be several meV off.", "The lowest orders that were compared lie within 1 meV per magnetic atom of each other, so in this method the crystal would order only below about 10 K, if at all, unless other pairs of spins couple more strongly.", "Its volume ends 7% smaller than in the measured structure from which it began. The calculation leaves out thermal and zero-point expansion.", "The magnetic order is undecided, since the lowest states are too close to rank with confidence. One of them has a net moment of 3.0 μB per formula unit, and the values are for another. Spins are parallel out to 6.18 Å, and opposed in all of the Co–Co pairs at 7.76 Å and in none at 8.56 Å. The spins form alternating (001) layers, 6.8 Å apart. With its spins parallel, the net moment is 3.00 μB per formula unit, which counts the spin outside the spheres too.", "This is the lowest state found from eight collinear starts. The list's distances and energies, per Co, are from rougher runs with fewer k-points, on the structure relaxed from parallel spins. With the full k-points, and relaxed only where that promised a gain, this state lies 0.2 meV per Co below parallel spins. Relaxing this order promised next to no gain, so its structure is the one to which the parallel start relaxed. The order that is lowest in the list has no final run to set against this one, so the pattern of the opposed spins is in doubt. The list leaves out further states, from −0.1 up."]}}